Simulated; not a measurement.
{"formula": "BaFeO4", "space_group": "Pnma", "property": "effective masses", "method": {"name": "r²SCAN+U without spin–orbit coupling or phonons, as the bare bands' conductivity masses, averaged over each edge's carriers at 300 K", "program": "The DFT code and BoltzTraP2 26.3.1"}, "notes": ["A carrier's mass is the harmonic mean over directions.", "The distance to the next band is the least at one k-point, among the states within 0.1 eV of the edge.", "The moments are held in their order, which a real crystal may have lost at 300 K. Another order, even of nearly the same energy, can halve or double a heavy mass.", "Values are capped at 50 mₑ. A heavier mass is only rough, and the interpolation's noise can make it far too light.", "These masses can depend strongly on the U, and with the same U two codes differed by a quarter in one of our tests. Real carriers in such a crystal may hop as small polarons, which are left out.", "Coordinates of k are in the reciprocal axes of the conventional cell.", "The remaining notes are on the crystal's structure and ground state.", "In our tests on oxides, the gap in r²SCAN with a U missed measured ones by 0.5 eV on average, and was about as often too wide as too narrow.", "r²SCAN+U can choose the wrong magnetic order, or give one to a crystal that really has none."], "caution": "Some of these results are doubtful; see the notes after them.", "structure": {"cell": {"a": 9.108, "b": 5.465, "c": 7.318}, "sites": [["Ba", "4c", 0.1822, 0.25, 0.1566], ["Fe", "4c", 0.0626, 0.25, 0.6929], ["O", "4c", 0.1933, 0.25, 0.54], ["O", "4c", 0.3971, 0.25, 0.89], ["O", "8d", 0.0843, 0.0079, 0.8244]], "relaxed_in": "r²SCAN+U (U = 2.5 eV on Fe)", "starting_structure": "a calculated one from the Materials Project"}, "values": {"electron_mass_mₑ": 6.4, "electron_masses_by_direction_mₑ": {"along b": 2.5, "along a": 28, "along c": 32}, "electron_density_of_states_mass_mₑ": 12, "effective_density_of_conduction_states_at_300_K_per_cm3": 1.1e+21, "conduction_bottom_at": "near k = (0.33, 0.5, 0.25)", "distance_to_the_next_conduction_band_of_its_spin_eV": 0.0, "hole_mass_mₑ": 5.5, "hole_masses_by_direction_mₑ": {"along c": 3.3, "along b": 4.4, "along a": "over 50"}, "hole_density_of_states_mass_mₑ": 8.4, "effective_density_of_valence_states_at_300_K_per_cm3": 6.1e+20, "valence_top_at": "zone-boundary point k = (0, 0.5, 0.5)", "distance_to_the_next_valence_band_of_its_spin_eV": 0.0}, "ground_state": {"method": "r²SCAN+U", "program": "dft", "energy_above_hull_meV_per_atom": 122, "magnetic_order": "antiferromagnetic"}, "notes_on_the_results": {"notes": ["Holes, whose edge lies at the zone-boundary point k = (0, 0.5, 0.5): 3.32 mₑ along c, 4.38 along b and 60 along a, with a harmonic mean of 5.49. Their density-of-states mass, with all bands and valleys, is 8.41 mₑ. Two bands of one spin meet at the edge, to within 5 meV.", "HSE06 puts the valence top at Γ, so the holes' masses may differ from these.", "The gap of these bands, 1.92 eV, is well under HSE06's, 3.27, but HSE06 can overstate the gaps of such compounds, so either may be the nearer."], "on_the_method": {"known_error": "We have no test on magnets or on bands as narrow as its electrons' and holes', whose masses depend strongly on the functional and the U, and whose real carriers often hop as small polarons."}}, "run_times": {"this_property": ["r²SCAN+U single point with band energies, 6 runs (24 atoms, 120 k-points, spin-polarised): from 36 s (bands at 1 k-point) to 3.1 min (bands at 320 k-points) on 16 vCPUs (Intel Xeon), summing to 12 min.", "BoltzTraP2, band interpolation and Boltzmann transport (24 atoms, 24 bands, 356 irreducible k-points): 6 s on 4 vCPUs (AMD EPYC).", "Together these used 3.1 vCPU-hours."]}}